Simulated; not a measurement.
{"formula": "C15H18O4S", "space_group": "P-1", "property": "refractive index and optical absorption", "method": {"name": "r²SCAN+rVV10 by independent particles, moved to HSE06's gap, without excitons, local fields, phonons or spin–orbit coupling", "program": "dft", "known_error": "In our tests on three crystals of molecules or rare-gas atoms the refractive index was 6 to 9% too high, partly because their relaxed cells are denser than the measured ones."}, "notes": ["Local fields, which are strong in a molecule or a molecular ion, would lower the index most along its bonds, and can halve the birefringence, though they hardly changed a carbonate's.", "The onsets rest on HSE06's gap, which is too narrow in such crystals, and leave out excitons, which lower a real edge and so take back much of that error, or reverse it. In our two tests, that gap lay 0.3 and 0.4 eV above the measured edge of absorption.", "Coordinates of k are in the reciprocal axes of the conventional cell.", "The remaining notes are on the crystal's structure and ground state.", "In a crystal of molecules, the gap in r²SCAN+rVV10 was typically 35 to 45% narrower than by G₀W₀ in our tests."], "values": {"refractive_index_at_long_wavelengths": 1.71, "electronic_permittivity": 2.93, "refractive_index_at_589_nm": 1.74, "refractive_index_at_589_nm_by_polarisation": {"nearly perpendicular to the ac plane": 1.65, "at 8° from c": 1.76, "at 9° from a": 1.8}, "birefringence_at_long_wavelengths": 0.129, "birefringence_at_589_nm": 0.143, "abbe_number": 34, "onset_of_direct_absorption_at_1_per_μm_eV": 5.06, "onset_above_band_gap_eV": 0.01, "onset_of_direct_absorption_at_10_per_μm_eV": 5.13, "direct_absorption_at_589_nm_per_μm": 0, "efficiency_of_an_ideal_solar_cell_0.5_μm_thick_by_direct_absorption_percent": 0.0}, "structure": {"cell": {"a": 8.294, "b": 8.342, "c": 11.381, "alpha": 108.4, "beta": 91.21, "gamma": 116.24}, "sites": [["C", "2i", 0.0321, 0.4831, 0.1442], ["C", "2i", 0.0366, 0.4876, 0.28], ["C", "2i", 0.0763, 0.9922, 0.75], ["C", "2i", 0.1685, 0.0238, 0.8653], ["C", "2i", 0.1773, 0.4357, 0.0864], ["C", "2i", 0.1549, 0.9795, 0.6427], ["C", "2i", 0.2339, 0.5177, 0.4663], ["C", "2i", 0.2297, 0.5484, 0.344], ["C", "2i", 0.2725, 0.3767, 0.4611], ["C", "2i", 0.3053, 0.2887, 0.3337], ["C", "2i", 0.3094, 0.4227, 0.2634], ["C", "2i", 0.3303, 0.9992, 0.6518], ["C", "2i", 0.3445, 0.0447, 0.8728], ["C", "2i", 0.4121, 0.5284, 0.8141], ["C", "2i", 0.4251, 0.0323, 0.7665], ["H", "2i", -0.0098, 0.5867, 0.3356], ["H", "2i", 0.0559, 0.6547, 0.72], ["H", "2i", 0.1036, 0.6237, 0.9127], ["H", "2i", 0.0583, 0.6225, 0.1423], ["H", "2i", 0.0824, 0.9562, 0.5538], ["H", "2i", 0.1058, 0.0325, 0.9476], ["H", "2i", 0.133, 0.3535, -0.0144], ["H", "2i", 0.2057, 0.6021, 0.5491], ["H", "2i", 0.2847, 0.3296, 0.5378], ["H", "2i", 0.3061, 0.5665, 0.1021], ["H", "2i", 0.2705, 0.4158, 0.7917], ["H", "2i", 0.319, 0.6979, 0.3551], ["H", "2i", 0.3929, 0.9914, 0.569], ["H", "2i", 0.4347, 0.2828, 0.3393], ["H", "2i", 0.4176, 0.0707, 0.9626], ["H", "2i", 0.4157, 0.654, 0.7995], ["H", "2i", 0.4366, 0.9485, 0.2259], ["H", "2i", 0.469, 0.5705, 0.913], ["O", "2i", 0.1698, 0.9552, 0.3545], ["O", "2i", 0.1804, 0.9592, 0.1375], ["O", "2i", 0.2127, 0.317, 0.1399], ["O", "2i", 0.4938, 0.5513, 0.2676], ["S", "2i", 0.147, 0.0343, 0.2623]], "relaxed_in": "r²SCAN+rVV10", "starting_structure": "a measured one from the Crystallography Open Database"}, "ground_state": {"method": "r²SCAN+rVV10", "program": "dft", "energy_above_hull_meV_per_atom": 213, "magnetic_order": "none"}, "notes_on_the_results": {"notes": ["Every transition is moved up by 0.89 eV, which makes the least direct gap 5.06 eV, as in HSE06. That is also its band gap, to within 0.02 eV.", "The transition across r²SCAN+rVV10's least direct gap, at the zone-boundary point k = (0.5, 0, −0.5), is forbidden or nearly so: its Kane energy 2|p|²/m is under 0.01 eV. The first transition at that point whose mean Kane energy is 1 eV or more lies 0.72 eV higher. But absorption is strong just above that gap, so the transition across the least direct gap doesn't describe the edge.", "The polarisations' onsets lie close together: their spread, from where one reaches 1 per μm to where all do, is 0.07 eV.", "Up to 12 eV, the mean ε₂, smoothed by 0.1 eV, has peaks of 4.7 at 5.9 eV and 3.0 at 6.5 eV.", "The remaining notes are on the crystal's structure and ground state.", "Its volume ends 7% smaller than in the measured structure from which it began. The calculation leaves out thermal and zero-point expansion."]}, "run_times": {"this_property": ["HSE06 single point with band energies (76 atoms, 12 k-points, bands at 6 k-points): 40 s on 32 vCPUs (Intel Xeon).", "r²SCAN+rVV10 single point with independent-particle optics (76 atoms, 32 k-points, 277 bands, k·p interpolation between the k-points): 36 s on 16 vCPUs (AMD EPYC).", "r²SCAN+rVV10 single point with independent-particle optics (76 atoms, 32 k-points, 1 k-point for the optics, 110 empty bands): 78 s on 16 vCPUs (Intel Xeon).", "Together these used 52 vCPU-minutes."]}}